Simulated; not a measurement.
{"formula": "MnRh2Pt3", "space_group": "C2/c", "property": "Bader charges", "method": {"name": "r²SCAN, with Bader's analysis of the density", "program": "our DFT code", "known_error": "In our tests on over 100 crystals, our DFT code's and VASP's mean charges of an element differed by 0.01 e in the median, and by about 0.3 e at most, in perchlorates, where our DFT code's match a calculation with all the electrons."}, "notes": ["Sites are numbered by element in the order of the structure's list, and are given only where an element's atoms differ by 0.05 e or more.", "A Bader charge is not an oxidation state: in a salt it's usually smaller, and in an alloy it also counts how the atoms share the space.", "Our own script averages the atoms' charges, and gives any maximum of the density on a bond between two like atoms of a non-metal or metalloid to those atoms.", "Electrons between the atoms, as in an electride, count as an atom's unless the density has a maximum there.", "The values leave out spin–orbit coupling.", "The remaining notes are on the crystal's structure and ground state.", "r²SCAN can give a metal moments that are too large, or that the real one lacks, and can choose the wrong order."], "structure": {"cell": {"a": 13.436, "b": 5.464, "c": 4.761, "beta": 90.5}, "sites": [["Mn", "4e", 0, 0.1325, 0.25], ["Rh", "8f", 0.166, 0.379, 0.0787], ["Pt", "4e", 0, 0.6328, 0.25], ["Pt", "8f", 0.1641, 0.1241, 0.5837]], "relaxed_in": "r²SCAN", "starting_structure": "a calculated one from the Alexandria database"}, "values": {"mean_charges_e": {"Mn": 1.01, "Rh": 0.1, "Pt": -0.41}, "charges_of_unlike_sites_e": {"Pt1": -0.49, "Pt2": -0.36}, "mean_basin_volumes_Å3": {"Mn": 9.8, "Rh": 13.9, "Pt": 16.6}}, "ground_state": {"method": "r²SCAN", "program": "our DFT code", "energy_above_hull_meV_per_atom": 60, "magnetic_order": "antiferromagnetic"}, "run_times": {"this_property": ["Our DFT code, r²SCAN single point with Bader charges (24 atoms, 288 k-points, spin-polarised): 4.5 min on 16 vCPUs (Intel Xeon)."]}}